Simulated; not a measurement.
{"formula": "In2Se5", "space_group": "C2/m", "property": "lattice thermal conductivity", "of": {"temperature_K": 300}, "method": {"name": "harmonic phonons by finite displacements in r²SCAN+rVV10", "program": "Our DFT code for the forces and phonopy 4.13 for the interpolation, with our own scripts for the force constants and sums", "known_error": "In our tests of r²SCAN, 11 of 136 crystals with a measured structure had an imaginary mode, and in 7 crystals whose lowest mode was at 20i to 73i cm⁻¹, VASP's lay within 9 cm⁻¹ of it."}, "caution": "Some of these results are doubtful; see the notes after them.", "values": {"conductivity_W_per_m_K": null}, "structure": {"cell": {"a": 12.684, "b": 3.935, "c": 9.192, "beta": 123.75}, "sites": [["In", "4i", 0.3883, 0, 0.6129], ["Se", "2a", 0, 0, 0], ["Se", "4i", 0.1761, 0, 0.6113], ["Se", "4i", 0.4022, 0, 0.0926]], "relaxed_in": "r²SCAN+rVV10", "starting_structure": "a calculated one from the Open Quantum Materials Database"}, "ground_state": {"method": "r²SCAN+rVV10", "program": "our DFT code", "energy_above_hull_meV_per_atom": 55, "magnetic_order": "none"}, "notes_on_the_results": {"notes": ["No conductivity was calculated, since the Boltzmann equation needs every phonon to be real.", "There are imaginary modes at 6 of the 6 wavevectors that were calculated. The lowest calculated mode is 96i cm⁻¹ at Γ. It has 100% of its kinetic energy on Se, and moves the atoms mostly along b. Se moves furthest. So the crystal would distort at 0 K, unless zero-point motion prevents it. Heat can make such a structure stable, which harmonic phonons can't show.", "The remaining notes are on the crystal's structure and ground state.", "Another structure of this formula, one built by analogy with a form of In₂Te₅, in space group Cc, lies 36 meV per atom below the crystal.", "At its size, the gap in r²SCAN+rVV10 is typically 20 to 40% too narrow, by our tests, and can be under half the real one."]}, "run_times": {"this_property": ["Our DFT code, r²SCAN+rVV10 single point (7 atoms, 160 k-points): 17 s on 4 vCPUs (AMD EPYC).", "Our DFT code, r²SCAN+rVV10 single point, 64 runs: from 9 s (7 atoms, 160 k-points) to 25 s (14 atoms, 80 k-points) on 16 vCPUs (AMD EPYC), summing to 16 min.", "Our DFT code, r²SCAN DFPT permittivity and Born charges with their ground state (7 atoms, 120 k-points, further k-points of its own for the field's response): 2.8 min on 4 vCPUs (Intel Xeon Platinum 8488C).", "phonopy, phonon spectrum and thermal properties from given force constants (7 atoms): 2 s on 4 vCPUs (Intel Xeon).", "phonopy, phonon density of states from given force constants (7 atoms): 2 s on 4 vCPUs (Intel Xeon).", "Together these used 4.5 vCPU-hours."]}}